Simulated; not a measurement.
{"material": "amorphous Zr₅₁Hf₃₅Zn₁₄ oxide", "family": "optical oxide films and glasses", "design": {"base": "Zr", "second": "Hf", "second_percent": 35, "third": "Zn", "third_percent": 14, "fourth": null, "fourth_percent": 0}, "nominal_atomic_percent": {"Hf": 12.24, "O": 65.03, "Zn": 4.9, "Zr": 17.83}, "method": "One cell of this glass, which learned potentials quenched from the melt and DFT then relaxed. One cell's values scatter about the glass's. Springs kept the hot anions from pairing. So fast a quench leaves more disorder than a real glass has, and the composition may really crystallise or unmix. VASP then calculated the cells in r²SCAN+rVV10 at one k-point, without spin. A cell counts as relaxed if no force is over 0.15 eV/Å. A learned potential proposes how the ions follow a strain or a field, and directions in which it slides are pinned. That can leave one cell's modulus a fifth too high. The moduli are Voigt's averages, an upper bound. Neighbours are counted within 1.32 times the cation's usual distance to its three nearest anions, and their means are over the cations. The mean bond length averages each kind of bond's median. The formation energy is from the elements' crystals and molecules, whose runs had their own cutoff and k-meshes, with no correction. The electrons' responses are plain r²SCAN's. The spectrum is of independent electrons on a finer mesh, with the empty bands raised by HSE06's shift. Tauc's line is fitted where α is 30,000 to 200,000 per cm, and no gap is given where it ends well below the cells' lowest transitions. The index is at 633 nm, from ε∞ in a finite field, with that spectrum's dispersion.", "check_against_measurements": {"summary": "Against measurements on dense films and bulk glasses of oxides and oxynitrides, this method's mean error, and its root-mean-square error in a change, were: density 1% low and 5% (45 cases); Young's modulus 18% low and 21% (29 cases); index 1% high and 3% (34 cases); dielectric constant κ 3% low and 37% (76 cases); Tauc gap 13% low and 23% (31 cases, and 1 with no value). Over amorphous materials of all sorts, they were 1% high and 2% for 50 bond lengths, and 1% high and 13% for 53 coordination numbers. No formation energy or thermal conductivity was compared.", "properties": {"density": {"bar": "met", "least_change_taken_as_resolved": "12%"}, "Young's modulus": {"bar": "missed, with an error in a change of 21% (23% among films), against a bar of 11% and 64% for predicting no change", "least_change_taken_as_resolved": "26%"}, "refractive index": {"bar": "missed, with an error in a change of 4.1% among films, against a bar of 3.5% and 19% for predicting no change", "least_change_taken_as_resolved": "7%"}, "dielectric constant κ": {"bar": "missed, with an error in a change of 37% (45% among films), against a bar of 15% and 90% for predicting no change", "least_change_taken_as_resolved": "57%"}, "Tauc gap": {"bar": "missed, with an error in a change of 23%, against a bar of 9% and 39% for predicting no change", "least_change_taken_as_resolved": "26%"}, "mean bond length": {"bar": "missed, with an error in a change of 2.7% among films, against a bar of 2% and 22% for predicting no change", "least_change_taken_as_resolved": "4%"}, "mean coordination number": {"bar": "missed, with an error in a change of 13% (15% among films), against a bar of 10% and 69% for predicting no change", "least_change_taken_as_resolved": "17%"}}}, "known_limit": "In the comparison with measurements, five of nine films with much La or Zr had a calculated κ of 1.6 to 1.8 times the measured one, though two of LaLuO₃ had a third too little. So a rise in κ that comes from adding either may not be real.", "atoms_in_the_cell": {"Hf": 13, "O": 67, "Zn": 5, "Zr": 18}, "density_g_per_cm3": 6.83, "youngs_modulus_gpa": 145.141, "mean_coordination": 6.056, "mean_bond_length_angstrom": 2.104, "formation_energy_ev_per_atom": -3.468, "bulk_modulus_gpa": 131.968, "shear_modulus_gpa": 55.116, "failures": [], "structure_from_the_learned_potential": {"cubic_cell_side_angstrom": 10.944, "positions_angstrom": {"Hf": [[6.247, 1.873, 3.857], [6.281, 0.358, 7.112], [6.195, 4.219, 1.028], [4.507, 9.498, 4.862], [9.414, 5.177, 7.524], [2.872, 9.715, 9.755], [8.541, 5.126, 3.434], [4.076, 1.992, 9.187], [9.124, 10.303, 9.864], [1.353, 8.66, 4.44], [0.717, 0.152, 7.109], [4.774, 6.581, 9.371], [5.976, 9.68, 9.986]], "O": [[6.173, 5.876, 10.722], [7.035, 0.046, 3.48], [9.379, 8.337, 9.29], [10.861, 6.751, 7.581], [9.028, 9.537, 2.477], [7.489, 1.213, 5.707], [2.485, 2.415, 1.329], [7.922, 3.126, 3.841], [8.687, 9.169, 5.667], [5.013, 5.339, 7.784], [5.383, 10.37, 0.987], [5.547, 6.383, 5.385], [0.089, 10.216, 4.0], [5.718, 2.101, 7.997], [5.534, 8.295, 3.608], [0.53, 6.335, 10.929], [2.937, 0.692, 10.548], [4.84, 3.297, 10.588], [1.815, 0.876, 5.531], [8.247, 0.735, 0.267], [3.121, 2.497, 7.4], [9.644, 1.195, 2.95], [8.291, 7.111, 3.885], [4.729, 10.878, 8.917], [9.953, 10.414, 8.003], [8.277, 4.152, 1.178], [6.078, 9.277, 6.218], [4.366, 8.44, 10.314], [2.11, 3.046, 4.188], [10.611, 3.613, 6.801], [0.161, 4.668, 9.146], [4.298, 1.387, 3.358], [0.636, 8.206, 2.348], [10.591, 3.369, 4.084], [10.465, 2.915, 0.541], [7.994, 3.683, 7.243], [2.995, 9.925, 3.534], [2.659, 9.516, 0.964], [2.221, 10.372, 8.046], [0.807, 6.754, 4.593], [2.297, 3.158, 9.846], [3.249, 7.358, 8.123], [6.341, 7.906, 8.981], [8.747, 5.386, 9.494], [2.173, 5.153, 7.356], [5.315, 3.124, 5.268], [3.074, 5.907, 10.371], [3.203, 5.466, 4.545], [8.992, 5.025, 5.367], [8.865, 6.732, 0.842], [1.511, 8.278, 9.959], [0.594, 1.564, 8.696], [10.841, 10.796, 10.851], [4.679, 0.424, 5.774], [4.476, 4.47, 2.05], [3.724, 7.183, 2.027], [1.179, 0.661, 2.073], [7.674, 9.123, 0.034], [10.148, 1.093, 5.583], [3.194, 8.165, 5.482], [6.556, 2.339, 1.857], [1.883, 5.314, 1.944], [8.28, 6.952, 7.075], [0.555, 9.148, 6.283], [6.598, 5.388, 2.75], [10.294, 5.418, 2.489], [7.362, 10.591, 8.7]], "Zn": [[10.881, 10.079, 1.849], [6.064, 3.822, 7.068], [7.345, 10.302, 1.665], [4.658, 8.804, 1.792], [9.567, 7.651, 2.407]], "Zr": [[1.081, 4.958, 3.754], [7.188, 7.634, 5.482], [8.966, 10.626, 4.304], [7.913, 7.12, 10.11], [1.278, 3.403, 7.993], [0.997, 1.625, 10.847], [1.418, 6.478, 8.945], [9.007, 2.864, 5.623], [10.024, 5.016, 0.22], [9.814, 8.464, 7.255], [4.778, 6.111, 3.409], [3.509, 2.149, 5.342], [3.653, 6.243, 6.419], [3.033, 4.177, 0.681], [1.939, 7.465, 0.999], [3.206, 0.429, 1.868], [8.672, 2.161, 1.546], [0.592, 1.542, 3.959]]}}, "structure_relaxed_by_dft": {"cubic_cell_side_angstrom": 10.924, "positions_angstrom": {"Hf": [[6.234, 1.854, 3.87], [6.266, 0.34, 7.102], [6.179, 4.198, 1.03], [4.528, 9.505, 4.82], [9.397, 5.166, 7.521], [2.874, 9.691, 9.706], [8.523, 5.102, 3.432], [4.071, 1.989, 9.163], [9.105, 10.268, 9.849], [1.371, 8.661, 4.43], [0.708, 0.162, 7.082], [4.767, 6.582, 9.357], [5.965, 9.671, 9.974]], "O": [[6.153, 5.861, 10.702], [6.985, 0.005, 3.499], [9.346, 8.318, 9.283], [10.836, 6.733, 7.571], [9.016, 9.521, 2.487], [7.481, 1.2, 5.697], [2.516, 2.395, 1.32], [7.909, 3.11, 3.837], [8.665, 9.151, 5.663], [4.992, 5.334, 7.771], [5.321, 10.393, 0.989], [5.537, 6.368, 5.378], [0.1, 10.211, 3.994], [5.715, 2.088, 7.98], [5.535, 8.271, 3.581], [0.517, 6.345, 10.902], [2.928, 0.69, 10.494], [4.843, 3.281, 10.561], [1.822, 0.88, 5.505], [8.226, 0.711, 0.28], [3.122, 2.498, 7.381], [9.616, 1.186, 2.95], [8.28, 7.084, 3.893], [4.721, 10.844, 8.877], [9.94, 10.393, 7.997], [8.257, 4.144, 1.17], [6.051, 9.259, 6.216], [4.363, 8.417, 10.338], [2.098, 3.045, 4.157], [10.6, 3.611, 6.782], [0.16, 4.65, 9.139], [4.289, 1.4, 3.348], [0.639, 8.193, 2.354], [10.554, 3.365, 4.066], [10.451, 2.903, 0.547], [7.985, 3.662, 7.256], [3.002, 9.919, 3.501], [2.643, 9.502, 0.942], [2.23, 10.37, 8.004], [0.835, 6.753, 4.595], [2.302, 3.149, 9.823], [3.252, 7.381, 8.113], [6.324, 7.903, 8.963], [8.732, 5.374, 9.484], [2.171, 5.159, 7.348], [5.312, 3.136, 5.254], [3.063, 5.909, 10.354], [3.2, 5.438, 4.543], [8.971, 5.01, 5.373], [8.846, 6.715, 0.857], [1.5, 8.271, 9.925], [0.596, 1.56, 8.674], [10.834, 10.761, 10.816], [4.698, 0.453, 5.73], [4.462, 4.471, 2.039], [3.693, 7.156, 2.037], [1.175, 0.671, 2.044], [7.639, 9.097, 0.059], [10.135, 1.083, 5.576], [3.208, 8.174, 5.454], [6.546, 2.325, 1.863], [1.858, 5.283, 1.924], [8.262, 6.928, 7.074], [0.558, 9.135, 6.273], [6.588, 5.362, 2.752], [10.274, 5.413, 2.488], [7.357, 10.57, 8.69]], "Zn": [[10.864, 10.063, 1.838], [6.054, 3.82, 7.056], [7.306, 10.251, 1.686], [4.615, 8.779, 1.761], [9.554, 7.631, 2.424]], "Zr": [[1.078, 4.948, 3.748], [7.18, 7.611, 5.483], [8.945, 10.603, 4.302], [7.882, 7.093, 10.114], [1.279, 3.404, 7.98], [0.997, 1.612, 10.829], [1.414, 6.466, 8.936], [8.986, 2.856, 5.628], [10.014, 5.002, 0.23], [9.801, 8.449, 7.247], [4.777, 6.096, 3.405], [3.496, 2.17, 5.322], [3.639, 6.253, 6.405], [3.022, 4.172, 0.671], [1.931, 7.463, 0.985], [3.236, 0.44, 1.837], [8.654, 2.152, 1.542], [0.588, 1.536, 3.936]]}}, "run_times": ["melt and quench on the learned potential PET-MAD-S 1.6 (with VASP's single points, to correct its pressure), 6 runs (100 to 103 atoms): 6,151 to 8,101 s each on 4 vCPUs (AMD EPYC).", "r²SCAN+rVV10 relaxation in VASP, 6 runs (100 to 103 atoms): 479 to 2,205 s each on 16 vCPUs (AMD EPYC, Intel Xeon).", "r²SCAN response to a field in VASP, 4 runs (100 to 103 atoms): 944 to 2,025 s each on 16 vCPUs (AMD EPYC, Intel Xeon).", "r²SCAN+rVV10 force constants in VASP, 4 runs (100 to 103 atoms): 1,011 to 1,507 s each on 16 vCPUs (AMD EPYC, Intel Xeon).", "r²SCAN+rVV10 elastic constants in VASP, 6 runs (100 to 103 atoms): 1,952 to 6,869 s each on 16 vCPUs (AMD EPYC, Intel Xeon).", "HSE06 levels in VASP, 4 runs (100 to 103 atoms): 171 to 365 s each on 16 vCPUs (AMD EPYC, Intel Xeon).", "r²SCAN optical spectrum in VASP, 4 runs (100 to 103 atoms): 532 to 1,374 s each on 16 vCPUs (AMD EPYC)."]}